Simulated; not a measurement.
{"formula": "Ni4In", "space_group": "I4/m", "property": "magnetocrystalline anisotropy and orbital moments", "method": {"name": "r²SCAN with spin–orbit coupling, in the projected form, by second variation, summed by tetrahedra, without the spins' canting", "program": "dft", "known_error": "On 20 ferromagnetic metals in our tests, given their measured structures and orders, it had the measured easy direction for 16 and the anisotropy constant within a factor of two for 10, but another order can reverse its sign. r²SCAN has no unique form for spins that can tilt. On 60 random magnets with small cells, in the DFT code but with smearing, older PAW data and coarser k-meshes, the spin–orbit part in its multicollinear form, which we trust less, differed from the projected form's by a median of 21%, and had the other sign for 6."}, "notes": ["The anisotropy is for 0 K, and includes the dipolar energy. We haven't tested the orbital moments against measurements."], "caution": "The crystal's structure or ground state is in some doubt; see the notes after the results.", "structure": {"cell": {"a": 5.774, "c": 3.678}, "sites": [["Ni", "8h", 0.1868, 0.4113, 0], ["In", "2a", 0, 0, 0]], "relaxed_in": "r²SCAN", "starting_structure": "a calculated one from the Alexandria database"}, "values": {"anisotropy_constant_MJ_per_m3": -0.076, "anisotropy_energy_meV_per_magnetic_atom": -0.0073, "easy_plane_at_right_angles_to": "c", "direction_is_clear_of_the_k_point_error": true, "field_that_turns_it_out_of_the_plane_T": 0.64, "spin_magnetisation_T": 0.3, "orbital_moments_μB": {"spins along c": {"Ni": 0.033}, "spins along a": {"Ni": 0.034}}}, "ground_state": {"method": "r²SCAN", "program": "dft", "energy_above_hull_meV_per_atom": 86, "magnetic_order": "ferromagnetic"}, "notes_on_the_results": {"notes": ["Spin–orbit coupling is added to the collinear state by second variation. In r²SCAN the spin moments within atomic spheres are Ni 0.45 μB.", "The spins lie in the plane at right angles to c. Along c they cost 0.0073 meV per magnetic atom more, so K = −0.076 MJ/m³, to within about 0.024 from the k-points and how they are summed.", "In meV per magnetic atom, the energy along a less that along c is made of −0.0103 from spin–orbit coupling in second variation with smearing, +0.0029 from removing the smearing and +0.0002 from the dipolar fields between the atoms (without a sample's shape). Half the change in each element's spin–orbit energy is Ni −0.0177, In +0.0057. That splits what two elements cause together equally between them, and would add up to the first part if second order were exact.", "Orbital moments are means over a site's atoms, projected on orthogonalised (Löwdin) atomic orbitals, in second variation, and positive where parallel to the atom's spin.", "As a magnet it has no easy axis, and so no magnetic hardness.", "The dipolar part is summed over the spin density of the run without spin–orbit coupling. It leaves out each atom's field on itself, taking an atom to be all the points that lie nearest to it.", "In its projected form, r²SCAN sees the spin density only along the direction that is being tested, so a tilt of the spins away from that direction has no exchange field. Symmetry lets the spins cant when they lie along some of these directions. The projected form leaves out the energy of that canting, which can exceed the whole anisotropy, and reverse its sign.", "The finest k-mesh has 8,000 points. The directions' energies are summed on it by tetrahedra, which have no smearing but converge more slowly with the k-mesh. The density, the spin and orbital moments and the elements' shares have a Gaussian smearing of 0.1 eV. The PAW data and the cutoff, of 528 eV, are the defaults of the DFT code.", "The remaining notes are on the crystal's structure and ground state.", "DFT often gives a metal weak moments that the real one lacks, so this one's may not be real."]}, "run_times": {"this_property": ["r²SCAN single point (5 atoms, 10×10×10 k-mesh, spin-polarised): 30 s on 4 vCPUs (Intel Xeon).", "NumPy and SciPy, dipolar sum over the spin density: 2 s on 4 vCPUs (Intel Xeon).", "r²SCAN single point with force-theorem magnetic anisotropy, continued from the converged state (5 atoms, 10×10×10 k-mesh, 20×20×20 k-mesh for the non-self-consistent bands, spin-polarised): 3.3 min on 4 vCPUs (Intel Xeon).", "Together these used 15 vCPU-minutes."]}}